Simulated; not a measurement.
{"formula": "OsTe2", "space_group": "Pa-3", "property": "relaxed structure and ground state", "method": {"name": "HSEsol", "program": "dft", "in_general": "The crystal is relaxed with density functional theory in a plane-wave PAW code, using HSEsol, a hybrid of PBEsol with a quarter of exact exchange at short range, with spin. DFT starts from a learned potential's guess (PET-MAD or PET-OMat) where that lies near the starting structure, and from the starting structure too where the guess goes far. A few collinear magnetic orders are tried wherever a moment survives, and the relaxation keeps the starting symmetry unless such an order lowers it. All this is at 0 K, for perfectly ordered crystals, without zero-point energy, spin–orbit coupling, a Hubbard U or long-range dispersion forces. Here r²SCAN relaxes each crystal first and searches its magnetic orders. HSEsol then relaxes it again on a coarser k-mesh, and its energy is corrected to the usual mesh by the change that r²SCAN shows between the two. In HSE06, where we tested it, that leaves an error of about 2 meV per atom in an insulator, and up to 20 in a metal. Where both functionals give a crystal no moments and a gap of over 0.15 eV, and r²SCAN shows that the coarser mesh displaces its structure, that is corrected in the same way.", "caveats": ["Spin–orbit coupling, which is left out, may narrow or close this gap. In our tests on 257 tellurides, pooled over methods from PBE and r²SCAN to hybrids and G₀W₀, it took 0.2 eV off the gap in the median, and up to 0.6.", "HSEsol keeps HSE06's screening length, which HSE06's authors chose partly by its agreement with 13 solids' measured band gaps, and this crystal may have been among them."]}, "values": {"volume_Å3_per_atom": 21.38, "density_g_per_cm3": 11.53, "formation_energy_eV_per_atom": -0.291, "band_gap_eV": 0.48, "least_direct_gap_eV": 0.59, "magnetic_order": "none"}, "structure": {"cell": {"a": 6.354}, "sites": [["Os", "4a", 0, 0, 0], ["Te", "8c", 0.3737, 0.3737, 0.3737]], "relaxed_in": "HSEsol", "starting_structure": "a measured one from the Crystallography Open Database", "before_relaxation": {"space_group": "Pa-3", "cell": {"a": 6.397}, "sites": [["Os", "4a", 0, 0, 0], ["Te", "8c", 0.3729, 0.3729, 0.3729]]}}, "measured": ["Measured at an unlisted temperature: a = 6.397 Å (Stingl et al., Zeitschrift für Kristallographie 202, 163, 1992; COD 8104490). The relaxed volume is 2.0% smaller. In the measured cell, the relaxed fractional coordinates put every atom within 0.01 Å of its measured place."], "notes_on_the_results": {"notes": ["Relaxed OsTe₂: space group Pa-3, 12 atoms in the primitive cell, 21.38 Å³ per atom, 11.53 g/cm³", "Neighbours: Os has 6 Te at 2.63 Å [OsTe₆ octahedron, angles 85 to 95°]. Te has 3 Os at 2.63 Å and 1 Te at 2.78 Å.", "Formation energy: −0.291 eV per atom, from hcp Os (space group P6_3/mmc) and trigonal Te (space group P3_121).", "Magnetism: no moments. No lower state with moments came from a search in r²SCAN, or from a start with high spins in HSEsol. HSEsol wasn't started with opposed spins, with which it often opens a gap in a salt whose d levels are partly filled. So such a state may lie lower.", "r²SCAN had relaxed the crystal to 22.27 Å³ per atom.", "Band gap (HSEsol): 0.48 eV, indirect, from a point near k = (0.33, 0, 0) to Γ. The least direct gap is 0.59 eV, at Γ. Spin–orbit coupling, which is left out, may narrow or close this gap. In our tests on 257 tellurides, pooled over methods from PBE and r²SCAN to hybrids and G₀W₀, it took 0.2 eV off the gap in the median, and up to 0.6. On this structure r²SCAN's gap is 0.06 eV, and its least direct gap is 0.23 eV. Here k is in the reciprocal axes of the conventional cell."]}, "run_times": {"this_calculation": ["r²SCAN single point, 7 runs (12 atoms): from 5 s (54 k-points) to 22 s (432 k-points) on 4 vCPUs, summing to 1.7 min.", "r²SCAN relaxation (12 atoms, 128 k-points, 5 steps): 17 s on 4 vCPUs (Intel Xeon).", "r²SCAN+U single point, 2 runs (12 atoms): 11 s (128 k-points) and 12 s (32 k-points, spin-polarised) on 4 vCPUs (Intel Xeon).", "HSEsol single point, 5 runs (12 atoms, 54 k-points): from 20 s to 66 s (spin-polarised) on 16 vCPUs (AMD EPYC), summing to 3.4 min.", "PBEsol+U single point (12 atoms, 3×3×3 k-mesh, spin-polarised): 8 s on 4 vCPUs (Intel Xeon).", "HSEsol relaxation (12 atoms, 54 k-points, 6 steps): 3.7 min on 16 vCPUs (Intel Xeon).", "r²SCAN single point with band energies (12 atoms, 250 k-points, bands at 61 k-points): 10 s on 16 vCPUs (Intel Xeon).", "r²SCAN single point with band energies (12 atoms, 250 k-points, bands at 12 k-points): 9 s on 4 vCPUs (AMD EPYC).", "HSEsol single point with band energies, 2 runs (12 atoms, 54 k-points): 33 s (bands at 1 k-point) and 66 s (bands at 2 k-points) on 16 vCPUs.", "Together these used 2.6 vCPU-hours."]}}